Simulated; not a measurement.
{"formula": "BaSrMgAs2", "space_group": "Cmc2_1", "property": "electronic permittivity and Born charges", "method": {"name": "HSE06 perturbation theory, with the ions held, on the structure from r²SCAN+rVV10", "program": "dft", "known_error": "In our tests of HSE06 on 19 crystals without moments, the electronic permittivity was typically 2% from the measured one, and at worst 35% too low."}, "notes": ["The indices and the reflectance, at normal incidence, hold well below the gap and above the vibrations, and the polarisability is by Clausius and Mossotti's relation. A single permittivity is a mean over directions, and the single index and the reflectance follow from the mean electronic permittivity. The principal indices are listed lowest first, and the birefringence is their spread.", "Tensors have x along a and y in the plane of a and b, and a Born tensor is that of the atom at its site's listed position, with a row for each direction of the field. An element's sites are numbered in the structure's order.", "The structure's stability wasn't tested in HSE06.", "The remaining notes are on the crystal's structure and ground state.", "The gap in r²SCAN+rVV10 is typically 20 to 30% too narrow, by our tests."], "caution": "Some of these results are doubtful; see the notes after them.", "structure": {"cell": {"a": 4.466, "b": 16.452, "c": 8.246}, "sites": [["Ba", "4a", 0, 0.0503, 0], ["Sr", "4a", 0, 0.2022, 0.3407], ["Mg", "4a", 0, 0.4037, 0.1393], ["As", "4a", 0, 0.1781, 0.7082], ["As", "4a", 0, 0.4428, 0.8085]], "relaxed_in": "r²SCAN+rVV10", "starting_structure": "a calculated one from the Open Quantum Materials Database"}, "values": {"electronic_permittivity": 7.74, "refractive_index": 2.78, "principal_refractive_indices": [2.74, 2.795, 2.809], "birefringence": 0.069, "reflectance_below_the_gap": 0.222, "electronic_polarisability_Å3_per_formula_unit": 25.0, "electronic_permittivity_tensor": [[7.89, 0, 0], [0, 7.51, 0], [0, 0, 7.81]], "born_charges_e": [{"site": "Ba", "mean": 2.29, "tensor": [[2.36, 0, 0], [0, 1.72, -0.04], [0, -0.1, 2.79]]}, {"site": "Sr", "mean": 2.22, "tensor": [[2.24, 0, 0], [0, 2.65, -0.6], [0, -0.57, 1.78]]}, {"site": "Mg", "mean": 1.76, "tensor": [[2.0, 0, 0], [0, 1.52, -0.05], [0, 0.24, 1.75]]}, {"site": "As1", "mean": -3.09, "tensor": [[-3.4, 0, 0], [0, -3.02, -0.26], [0, -0.04, -2.86]]}, {"site": "As2", "mean": -3.18, "tensor": [[-3.21, 0, 0], [0, -2.87, 0.43], [0, 0.08, -3.45]]}]}, "ground_state": {"method": "r²SCAN+rVV10", "program": "dft", "energy_above_hull_meV_per_atom": 50, "magnetic_order": "none"}, "notes_on_the_results": {"notes": ["Those differ slightly, which adds to the error of any difference between the runs, and can by itself fail a check.", "The field's first k-mesh was too coarse, so HSE06's response is from a finer one.", "Where the gap without exact exchange is narrow or closed, as it is here, HSE06's electronic permittivity can be far off.", "The remaining notes are on the crystal's structure and ground state.", "The crystal lies 50 meV per atom above another structure of this formula, one built by analogy with a form of BaCaMgAs₂, in space group Cmc2_1 too but with its atoms arranged differently."]}, "run_times": {"this_property": ["HSE06 single point (10 atoms, 24 k-points): 17 s on 16 vCPUs (Intel Xeon).", "HSE06 DFPT permittivity and Born charges with their ground state (10 atoms, 24 k-points): 7.9 min on 32 vCPUs (AMD EPYC).", "r²SCAN DFPT permittivity and Born charges with their ground state (10 atoms, 24 k-points): 1.9 min on 4 vCPUs (AMD EPYC).", "r²SCAN DFPT permittivity and Born charges with their ground state (10 atoms, 80 k-points, further k-points of its own for the field's response): 1.7 min on 16 vCPUs (Intel Xeon).", "HSE06 DFPT permittivity and Born charges with their ground state (10 atoms, 144 k-points, further k-points of its own for the field's response): 5.6 min on 32 vCPUs (Intel Xeon).", "Together these used 7.9 vCPU-hours."]}}